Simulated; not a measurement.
{"formula": "CoAl", "space_group": "Pm-3m", "property": "the elastic constants, and the bulk, shear and Young's moduli", "method": {"name": "small strains, starting from the crystal as relaxed in r²SCAN", "program": "VASP 6.6.1", "run_in": "r²SCAN", "as_run": ["VASP strained the relaxed crystal, in r²SCAN."], "in_general": "The cell is strained slightly along each independent direction, its atoms are relaxed, and the elastic constants are read from the stresses, in the ground state's own method and magnetic order. The moduli are Hill's means for a dense polycrystal at 0 K. They say how a perfect crystal gives at first, and nothing of when it yields or breaks. Our DFT code, VASP or ABINIT gives the forces and stresses, and our own scripts fit the constants to them. Outside our DFT code they also relax the atoms, and they correct VASP's stress for its cutoff."}, "notes": ["VASP strained the relaxed crystal, in r²SCAN."], "values": {"bulk_modulus_in_GPa": 178, "shear_modulus_in_GPa": 139, "Young's_modulus_in_GPa": 330}, "structure": {"cell": {"a": 2.831}, "sites": [["Co", "1a", 0, 0, 0], ["Al", "1b", 0.5, 0.5, 0.5]], "relaxed_in": "r²SCAN", "starting_structure": "a calculated one from the Open Quantum Materials Database"}, "notes_on_the_results": {"notes": ["Elastic constants in GPa (atoms relaxed under strains of about 2%, averaged over magnetic domains): C₁₁ = 326, C₁₂ = 104, C₄₄ = 161.", "A polycrystal, by Hill's mean: bulk modulus 178 GPa, shear modulus 139 GPa, Young's modulus 330 GPa, Poisson's ratio 0.19."]}, "run_times": {"this_calculation": ["The learned potential PET-OMat, finite-difference Hessian to precondition DFT's relaxation, 5 runs (4 atoms): 1 s each on 4 vCPUs (AMD EPYC), summing to 5 s.", "VASP, r²SCAN relaxation in a fixed cell for the elastic constants, 4 runs (4 atoms, 9,025 k-points, spin-polarised, 1 step): 6.5 to 24 min each on 32 vCPUs, summing to 56 min.", "VASP, r²SCAN relaxation in a fixed cell for the elastic constants (4 atoms, 9,025 k-points, spin-polarised, 1 step): 3.8 min on 16 vCPUs (AMD EPYC).", "Together these used 31 vCPU-hours."]}}